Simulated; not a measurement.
{"formula": "CuF", "space_group": "F-43m", "property": "relaxed structure and ground state", "method": {"name": "PBE", "program": "dft", "in_general": "The crystal is relaxed with density functional theory in a plane-wave PAW code, using PBE, a GGA functional, with spin. DFT starts from a learned potential's guess (PET-MAD or PET-OMat) where that lies near the starting structure, and from the starting structure too where the guess goes far. A few collinear magnetic orders are tried wherever a moment survives, and the relaxation keeps the starting symmetry unless such an order lowers it. All this is at 0 K, for perfectly ordered crystals, without zero-point energy, spin–orbit coupling, a Hubbard U or long-range dispersion forces.", "caveats": ["This zinc-blende CuF rests on an early report, and its existence is doubted."]}, "structure": {"cell": {"a": 4.877}, "sites": [["Cu", "4a", 0, 0, 0], ["F", "4c", 0.25, 0.25, 0.25]], "relaxed_in": "PBE", "starting_structure": "a calculated one from the Materials Project", "before_relaxation": {"space_group": "F-43m", "cell": {"a": 4.847}, "sites": [["Cu", "4a", 0, 0, 0], ["F", "4c", 0.25, 0.25, 0.25]]}}, "values": {"volume_Å3_per_atom": 14.5, "density_g_per_cm3": 4.73, "formation_energy_eV_per_atom": -0.77, "band_gap_eV": 0.0, "magnetic_order": "none"}, "notes_on_the_results": {"notes": ["Relaxed CuF: space group F-43m, 2 atoms in the primitive cell, 14.50 Å³ per atom, 4.73 g/cm³", "Neighbours: Cu has 4 F at 2.11 Å [CuF₄ tetrahedron]. F has 4 Cu at 2.11 Å. The shortest Cu–Cu distance is 3.45 Å.", "Formation energy: −0.770 eV per atom, from fcc Cu (space group Fm-3m) and F₂ molecules.", "Magnetism: no moments. No lower state came from starting with parallel or opposed spins. The first, coarse run had moments, which died in the relaxation.", "Band gap (PBE): none, so it is a metal. The density of states at the Fermi level, averaged over about 0.1 eV, is 0.82 per eV per atom."]}, "run_times": {"this_calculation": ["The learned potential PET-MAD, first guess at the structure, which DFT may not use (2 atoms): 13 s on 4 vCPUs (Intel Xeon).", "PBE single point, 7 runs: from 1 s (2 atoms, 9×9×9 k-mesh, light settings) to 6 s (4 atoms, 432 k-points, spin-polarised, light settings) on 4 vCPUs, summing to 21 s.", "PBE relaxation, 2 runs (2 atoms): 5 s (19×19×19 k-mesh, 2 steps) and 22 s (15×15×15 k-mesh, spin-polarised, 7 steps) on 4 vCPUs (AMD EPYC).", "PBE single point with band energies (2 atoms, 12×12×12 k-mesh, bands at 232 k-points): 2 s on 4 vCPUs (AMD EPYC).", "Together these used 4.2 vCPU-minutes."]}}